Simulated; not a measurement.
{"formula": "CsTbBeSe3", "space_group": "Cmcm", "property": "relaxed structure and formation energy", "method": {"name": "r²SCAN+rVV10", "program": "our DFT code"}, "notes": ["A learned potential took the relaxation's first steps, and DFT finished it. No distortion of lower symmetry was looked for, except any that an order of spins or orbitals brings, so the crystal may be unstable against one.", "The hull is built from a list of measured and predicted phases of these elements, in the same method. Most of those were relaxed by a learned potential and then loosely by DFT, which in a few left the potential's cell as it was.", "A label such as Se1 counts that element's sites, in the structure's order.", "The formation energy is relative to bcc Cs, hcp Tb (taken without spin, though weak 5d moments would lower that metal by about 20 meV per atom in r²SCAN with 4f frozen), hcp Be and trigonal Se.", "Our list of phases has no other structure of this formula, so none was compared.", "Tb is calculated as trivalent, with its 4f electrons held in the core, so their moment and levels are left out. Its PAW file is pslibrary's, regenerated with an added f projector that was set by agreement with VASP.", "Holding 4f in the core leaves false steps in formation energy from one lanthanide to the next. The energy above the hull mostly cancels these steps. A frozen 4f shell overstates the lanthanides' contraction. In our r²SCAN tests against measured cells, insulators' volumes were typically 2% too large with Pr or Nd and 1 to 2% too small with Dy to Tm, against 0.5% too large with Y, La or Lu.", "The gap in r²SCAN+rVV10 is usually too narrow, but the 4f levels that are left out, above all Pr's and Tb's, can really lie inside a wide gap, and make the real one narrower still."], "values": {"formation_energy_eV_per_atom": -1.658, "energy_above_hull_meV_per_atom": 22, "band_gap_eV": 2.42, "gap_is_direct": false, "least_direct_gap_eV": 2.51, "density_g_per_cm3": 5.19, "volume_Å3_per_atom": 28.7, "magnetic_order_without_4f_moments": "none", "dimensions_of_bonding": 3, "is_polar": false, "nearest_neighbours_Å": {"Be–Se": 2.23, "Tb–Se": 2.81, "Cs–Se": 3.6}, "neighbours": {"Cs": "8 Se (2 at 3.60, 4 at 3.61 and 2 at 3.99 Å)", "Tb": "6 Se (2 at 2.81 and 4 at 2.85 Å) [TbSe₆ octahedron, angles 84 to 96°]", "Be": "4 Se (2 at 2.23 and 2 at 2.47 Å) [BeSe₄ tetrahedron, uneven bonds, angles 108 to 117°]", "Se1": "2 Be at 2.47 Å (110° apart), 2 Tb at 2.81 Å and 2 Cs at 3.60 Å", "Se2": "1 Be at 2.23 Å, 2 Tb at 2.85 Å and 3 Cs (2 at 3.61 and 1 at 3.99 Å)"}, "shortest_distances_of_other_pairs_Å": {"Tb–Be": 3.44}, "lowest_mixture_of_other_formulas": [{"formula": "CsTbSe2", "space_group": "P6_3/mmc", "share_of_atoms": 0.667, "formation_energy_eV_per_atom": -2.048, "structure_is_by_analogy": true}, {"formula": "BeSe", "space_group": "F-43m", "share_of_atoms": 0.333, "formation_energy_eV_per_atom": -0.943, "structure_is_from": "the Materials Project"}], "energy_above_that_mixture_meV_per_atom": 22}, "structure": {"cell": {"a": 4.035, "b": 15.787, "c": 10.812}, "sites": [["Cs", "4c", 0, 0.2634, 0.25], ["Tb", "4a", 0, 0, 0], ["Be", "4c", 0, 0.5423, 0.25], ["Se", "4c", 0, 0.9525, 0.25], ["Se", "8f", 0, 0.3836, 0.5749]], "relaxed_in": "r²SCAN+rVV10", "before_relaxation": {"source": "a calculated one, made by putting other elements into a structure from the Materials Project or the Crystallography Open Database and relaxing it with the learned potential PET-OMat", "space_group": "Cmcm", "cell": {"a": 4.071, "b": 16.144, "c": 10.946}, "sites": [["Cs", "4c", 0, 0.2609, 0.25], ["Tb", "4a", 0, 0, 0], ["Be", "4c", 0, 0.5383, 0.25], ["Se", "4c", 0, 0.9514, 0.25], ["Se", "8f", 0, 0.3869, 0.5777]]}}, "notes_on_the_results": {"notes": ["Through its 6 Se, Tb shares edges with 2 Tb and 4 Be, and corners with 2 Tb (Tb–Se–Tb 149°). Through its 4 Se, Be shares edges with 4 Tb, and corners with 2 Be (Be–Se–Be 110°). That count leaves out Cs.", "No moments survive from a start with parallel spins.", "The band gap is indirect, from Γ to the zone-boundary point k = (0, 1, 0). The least direct gap lies at the zone-boundary point k = (0, 1, 0). Here k is in the reciprocal axes of the conventional cell."], "on_the_method": {"known_error": "On compounds with a large volume per atom in our tests, it missed measured formation enthalpies by 0.06 eV per atom and volumes by 1.7% on average. Its competing phases and elements may have used any of our builds. Put on one zero, their energies agreed within 0.13 meV per atom in nine of ten, but about one magnetic run in fifty ended in another state."}}, "run_times": {"relaxation_and_ground_state": ["The learned potential PET-OMat, first guess at the structure, which DFT may not use (12 atoms): 9 s on 4 vCPUs (AMD EPYC).", "Our DFT code, r²SCAN+rVV10 single point, 2 runs (12 atoms): 14 s (120 k-points) and 26 s (48 k-points, spin-polarised) on 4 vCPUs (Intel Xeon 6975P-C).", "Our DFT code, r²SCAN+rVV10 relaxation (12 atoms, 48 k-points, 5 steps): 29 s on 4 vCPUs (Intel Xeon 6975P-C).", "Our DFT code, r²SCAN+rVV10 single point with band energies (12 atoms, 48 k-points, bands at 52 k-points): 3 s on one H100 GPU.", "Our DFT code, r²SCAN+rVV10 single point with band energies (12 atoms, 48 k-points, bands at 8 k-points): 23 s on 4 vCPUs (Intel Xeon Platinum 8124M).", "Together these used 6.7 vCPU-minutes and 3 s of an H100."]}}